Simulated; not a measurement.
{"formula": "RbKNpO4", "space_group": "I4mm", "property": "relaxed structure and formation energy", "method": {"name": "r²SCAN+U (U = 1 eV on Np)", "program": "dft", "known_error": "On 18 oxides and halides of Np and Pu in our tests, each left out of the fit of its elements' energies, it missed measured formation enthalpies by 0.04 eV per atom on average, but, partly against estimated enthalpies, it put some halides 0.05 to 0.27 too low."}, "notes": ["A learned potential took the relaxation's first steps, and DFT finished it. No distortion of lower symmetry was looked for, except any that an order of spins or orbitals brings, so the crystal may be unstable against one.", "The values with spin–orbit coupling rest on a further run, with no atom moved and the spins started along c. All the others leave it out.", "The hull is built from a list of measured and predicted phases of these elements, in the same method. Most of those were relaxed by a learned potential and then loosely by DFT, which in a few left the potential's cell as it was.", "The energies of the metals with a U, and of O₂, F₂ and Cl₂, each have a shift that is fitted to measured formation enthalpies.", "A label such as O1 counts that element's sites, in the structure's order.", "The formation energy is relative to bcc Rb, bcc K, Np's fitted energy and O₂'s fitted energy.", "Our list of phases has no other structure of this formula, so none was compared.", "The moments on neptunium are the spins alone, without the orbital moment, which opposes the spin and is usually as large or larger. The real moments on neptunium, and their order, may be quite different, or they may vanish.", "Neptunium has no stable isotope, so this crystal is radioactive.", "Its gap is called direct or indirect in the zone of the magnetic cell, which is twice as large as the crystal's primitive cell and folds its bands.", "The formation energy isn't corrected for spin–orbit coupling.", "In our tests on NpO₂ and PuO₂, the gap in r²SCAN+U was 0.9 to 1.4 eV too narrow (against the measured gaps in McCleskey et al., J. Appl. Phys. 113, 013515, 2013).", "With spin–orbit coupling a gap in r²SCAN+U is usually too narrow, so it needn't be nearer the real one than the gap without.", "r²SCAN+U can choose the wrong magnetic order, or give one to a crystal that really has none."], "caution": "Some of these results are doubtful; see the notes after them.", "structure": {"cell": {"a": 4.327, "c": 13.533}, "sites": [["Rb", "2a", 0, 0, 0], ["K", "2a", 0, 0, 0.3003], ["Np", "2a", 0, 0, 0.6539], ["O", "2a", 0, 0, 0.5131], ["O", "2a", 0, 0, 0.7942], ["O", "4b", 0, 0.5, 0.1556]], "relaxed_in": "r²SCAN+U (U = 1 eV on Np)", "before_relaxation": {"source": "a calculated one from the Alexandria database", "space_group": "I4mm", "cell": {"a": 4.347, "c": 13.809}, "sites": [["Rb", "2a", 0, 0, 0], ["K", "2a", 0, 0, 0.3023], ["Np", "2a", 0, 0, 0.6552], ["O", "2a", 0, 0, 0.5151], ["O", "2a", 0, 0, 0.7948], ["O", "4b", 0, 0.5, 0.1566]]}}, "values": {"formation_energy_eV_per_atom": -2.659, "energy_above_hull_meV_per_atom": 4, "band_gap_eV": 2.25, "gap_is_direct": true, "least_direct_gap_eV": 2.25, "density_g_per_cm3": 5.58, "volume_Å3_per_atom": 18.1, "magnetic_order": "antiferromagnetic", "kind_of_order_is_decided_in_this_method": true, "net_moment_μB_per_formula_unit": 0.0, "band_gap_with_spin_orbit_eV": 1.49, "dimensions_of_bonding": 3, "is_polar": true, "nearest_neighbours_Å": {"Np–O": 1.9, "Rb–O": 2.79, "K–O": 2.88}, "neighbours": {"Rb": "9 O (1 at 2.79, 4 at 3.02 and 4 at 3.06 Å)", "K": "9 O (1 at 2.88, 4 at 2.92 and 4 at 3.06 Å)", "Np": "6 O (1 at 1.90, 1 at 1.91 and 4 at 2.16 Å, the nearest two 180° apart) [NpO₆ octahedron, uneven bonds]", "O1": "1 Np at 1.91 Å, 1 K at 2.88 Å and 4 Rb at 3.06 Å", "O2": "1 Np at 1.90 Å, 1 Rb at 2.79 Å and 4 K at 3.06 Å", "O3": "2 Np at 2.16 Å (179° apart), 2 K at 2.92 Å and 2 Rb at 3.02 Å"}, "shortest_distances_of_other_pairs_Å": {"K–Np": 3.64, "Rb–Np": 3.7}, "lowest_mixture_of_other_formulas": [{"formula": "K2NpO4", "space_group": "I4/mmm", "share_of_atoms": 0.5, "formation_energy_eV_per_atom": -2.67, "structure_is_from": "the Materials Project"}, {"formula": "Rb2NpO4", "space_group": "I4/mmm", "share_of_atoms": 0.5, "formation_energy_eV_per_atom": -2.655, "structure_is_from": "the Materials Project"}], "energy_above_that_mixture_meV_per_atom": 4}, "notes_on_the_results": {"notes": ["Through its 6 O, Np shares corners with 4 Np (Np–O–Np 179°). That count leaves out Rb and K.", "Occupations of the f shells' natural orbitals, out of 1 for each spin, with U = 1 eV on Np: Np, majority 1.00, 0.52, 0.28 × 2, 0.15 × 2, 0.10 and minority 0.43, 0.21 × 2, 0.13 × 2, 0.10, 0.00. These 5f orbitals are found without spin–orbit coupling, which would mix them, so the real states are combinations of them.", "The electrons with a U may settle in several states, and this is the lowest that a search found in this cell."]}, "run_times": {"relaxation_and_ground_state": ["The learned potential PET-OMat, first guess at the structure, which DFT may not use (7 atoms): 8 s on 4 vCPUs (AMD EPYC).", "r²SCAN+U single point, 13 runs: from 9 s (7 atoms, 75 k-points, light settings) to 31 s (7 atoms, 288 k-points, spin-polarised) on 4 vCPUs (AMD EPYC), summing to 3.7 min.", "r²SCAN+U single point (14 atoms, 144 k-points, spin-polarised): 47 s on 16 vCPUs (Intel Xeon).", "r²SCAN+U search for the lowest filling of the orbitals, 2 runs (spin-polarised, light settings): 20 s (14 atoms, 3×3×3 k-mesh) and 46 s (7 atoms, 32 k-points) on 4 vCPUs (AMD EPYC).", "r²SCAN+U relaxation (7 atoms, 72 k-points, spin-polarised, 6 steps): 44 s on 4 vCPUs (AMD EPYC).", "r²SCAN+U single point with band energies, 2 runs (14 atoms, 144 k-points, spin-polarised): 50 s (bands at 8 k-points) and 52 s (bands at 63 k-points) on 16 vCPUs (Intel Xeon).", "r²SCAN+U single point with band energies (14 atoms, 36 k-points, bands at 9 k-points, spin-polarised): 44 s on 4 vCPUs (AMD EPYC).", "r²SCAN+U+SOC single point with band energies, 2 runs (14 atoms, 36 k-points): 1.9 min (bands at 9 k-points) and 4.2 min (with a search for the band edges over many further k-points) on 16 vCPUs (Intel Xeon).", "Together these used 2.7 vCPU-hours."]}}